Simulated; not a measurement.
{"material": "amorphous SiO₂/largely crystalline HfO₂ with an oxide layer of 50% Sr and 50% Y", "family": "dipole layers between amorphous silica and largely crystalline hafnia", "design": {"dopant": "Sr", "codopant": "Y", "share": 50}, "added_cations_1e14_per_cm2": {"Sr": 3.63, "Y": 3.63}, "method": "Learned potentials made this structure. NEP89 quenched the two films, and PET-MAD relaxed them, and then, with every mass set to 25 u, melted the middle of the stack at 5000 K, held it at 3200 K for 4.5 ps, cooled it to 1400 K in 9 ps and then to 100 K, and relaxed it. r²SCAN at 500 eV (PAW, Γ point, dipole correction) then relaxed it for up to 12 steps, towards 0.12 eV/Å. Atoms tagged 0 stayed where the potentials put them, and those tagged 2 moved as one body. The undoped stacks' and crystalline oxides' values were calculated beforehand in the DFT code, with the same PAW files. A threshold shift is the vacuum step of a blank, which is the same stack with a layer of HfO₂, less this stack's.", "check_against_measurements": "This method missed its check: for six elements, differences between mean shifts were 0.32 V off, where 0.25 was allowed and predicting no change gives 0.44. That supports a large change's direction, and not its size. The other quantities are unchecked. Measured with Sr alone, in other stacks: the most negative of five caps of unknown dose (Kirsch et al., Applied Physics Letters, 2008), whose shifts were 0.25 to 0.6 V in size (Sivasubramani et al., VLSI Symposium 2007). Measured with Y alone, in other stacks: −0.14 V for 0.1 nm of its oxide, and −0.22 V for 0.7 nm (Zheng et al., IEEE Transactions on Electron Devices, 2022).", "limits": "There is no silicon channel, gate metal or fixed charge, and the layer was put at the interface by hand. The potentials have no explicit long-range electrostatics. PET-MAD's energies favour large dipoles more than r²SCAN's do, so it probably exaggerates differences between layers. The slab's free faces can set its gap. The melt's height is fixed by an assumed volume for each oxide, which the added thickness mostly repeats.", "note": "This is one small glass. Its step scatters from glass to glass by 0.6 to 1.2 V, depending on the layer, so only the mean of many is a prediction. A state's shares are as the DFT code divides it among the atoms, and another division would give other shares.", "zero_of_the_shifts": "The blank only adds HfO₂ to HfO₂, which should shift nothing, yet its vacuum step lies 0.26 ± 0.05 V from that of the stack with no layer, for an unknown cause. So the zero of these shifts is unsure by about that much, and those from the blank were mostly more negative than the measured ones.", "threshold_shift_of_all_cells_V": {"mean": -0.611, "standard_error": 0.078, "cells": 128, "mean_from_the_stack_with_no_layer": -0.346}, "r2SCAN": {"vacuum_step_hafnia_less_silica_eV": -0.26, "slab_gap_eV": 4.284, "highest_filled_state_shares": {"O": 0.95, "Si": 0.0, "Hf": 0.04, "Y": 0.0, "Sr": 0.0}, "lowest_empty_state_shares": {"O": 0.67, "Si": 0.2, "Hf": 0.02, "Y": 0.05, "Sr": 0.06}, "threshold_shift_V": -1.285, "largest_force_left_eV_per_angstrom": 0.109, "dopants": {"Sr": {"effective_coordination_number": 5.34, "oxygen_bond_angstrom": 2.563, "share_of_its_oxygens_on_Si": 0.74, "share_of_its_oxygens_on_Hf": 0.26}, "Y": {"effective_coordination_number": 4.76, "oxygen_bond_angstrom": 2.241, "share_of_its_oxygens_on_Si": 0.74, "share_of_its_oxygens_on_Hf": 0.37}}, "Si_O_Si_bridges": 39, "oxygens_on_one_Si": 18, "O_O_bonds": 0}, "structure_from_the_learned_potentials": {"cell_angstrom": [10.5, 10.5, 29.0], "elements": "O Si Si Si O O O Si O O O O O O O Si O O Si Si O O Si O O Si O O Si O Si O Si O Si O O O Si O O O O O Si Si O O O Si O O O O Si O O Si O O O O O Si O Si O Si Si Si O O O O O Hf O Hf O O Hf Hf Hf Hf Hf O O O Hf O O O O Hf O Hf O O O O O O O O O O O O O Hf O Hf Hf O Hf Hf O O O O Hf Hf O O O Hf O O Hf O Hf Hf Hf O O O Hf O O O O Hf O O Y O Y O Sr Sr Y O O Sr O O O Sr O O Y O", "tags": "111010100110101011000100100011101000011111101111011010101000010100111010111121111111212121222221221212221222122122211111211122211122221122122121111111111111111111", "positions_angstrom": [[6.91, 5.792, 11.265], [5.908, 9.795, 10.077], [3.006, 4.261, 16.36], [6.634, 8.382, 7.372], [8.514, 9.403, 12.891], [3.826, 2.789, 8.687], [8.558, 8.608, 15.571], [9.465, 2.589, 8.14], [0.504, 2.255, 7.676], [0.428, 1.697, 13.308], [1.867, 8.416, 9.549], [0.215, 10.23, 7.633], [4.236, 9.91, 9.832], [9.564, 5.928, 5.952], [6.058, 8.803, 11.327], [0.152, 10.073, 5.998], [6.901, 3.251, 10.693], [4.634, 4.575, 10.546], [8.408, 1.641, 5.703], [4.251, 2.934, 7.147], [5.741, 6.997, 7.374], [5.771, 2.787, 13.51], [5.97, 5.375, 7.295], [7.142, 5.053, 6.231], [3.208, 3.572, 13.287], [5.689, 0.572, 5.965], [8.088, 7.968, 6.829], [10.138, 7.206, 8.263], [7.807, 1.95, 10.678], [9.087, 3.54, 14.156], [6.244, 4.682, 10.331], [8.391, 1.663, 7.338], [3.657, 3.304, 10.243], [6.766, 9.087, 8.814], [2.854, 0.858, 6.011], [1.548, 0.157, 5.339], [4.211, 0.313, 5.295], [1.557, 0.541, 9.81], [0.451, 7.521, 9.654], [1.606, 3.405, 16.491], [2.036, 5.691, 12.513], [8.405, 2.728, 20.246], [2.146, 3.845, 10.482], [4.683, 4.481, 6.848], [9.825, 2.814, 12.908], [2.61, 9.755, 10.237], [4.526, 5.948, 13.447], [9.118, 2.122, 9.66], [3.076, 2.492, 6.086], [7.592, 9.598, 16.421], [0.729, 6.049, 10.313], [6.43, 4.784, 8.73], [9.875, 8.301, 10.562], [9.149, 4.119, 7.743], [3.157, 5.153, 13.612], [2.651, 0.53, 7.621], [2.38, 9.685, 11.822], [9.586, 7.378, 6.729], [9.504, 0.503, 5.304], [8.792, 3.213, 5.304], [6.974, 1.133, 5.114], [4.072, 2.155, 11.338], [6.045, 9.573, 6.459], [4.289, 2.389, 12.976], [5.433, 1.809, 7.002], [8.686, 4.574, 6.249], [6.838, 0.663, 10.352], [9.16, 8.464, 14.051], [1.215, 4.884, 11.338], [1.196, 0.878, 8.255], [8.667, 6.973, 13.51], [10.424, 8.464, 5.832], [8.659, 5.227, 19.575], [3.232, 5.275, 17.65], [1.349, 2.64, 20.225], [8.518, 6.775, 18.237], [10.151, 1.297, 22.071], [3.023, 4.111, 19.735], [4.344, 0.547, 16.929], [3.158, 2.691, 18.347], [4.547, 1.231, 18.886], [10.264, 3.988, 19.824], [10.054, 9.22, 19.749], [6.67, 9.379, 19.769], [6.651, 5.076, 23.459], [1.376, 8.268, 20.242], [4.902, 9.028, 23.824], [4.811, 5.088, 19.718], [4.902, 7.66, 22.353], [4.359, 3.503, 15.949], [3.146, 3.826, 21.873], [6.65, 6.544, 22.065], [10.154, 3.826, 21.876], [10.15, 5.075, 23.462], [3.148, 1.297, 22.068], [8.365, 1.415, 18.607], [4.898, 3.779, 23.824], [1.403, 9.025, 23.825], [5.236, 7.267, 16.376], [10.15, 6.545, 22.069], [7.277, 8.676, 17.799], [1.403, 3.778, 23.836], [1.4, 0.968, 23.886], [8.4, 0.971, 23.885], [6.671, 5.842, 18.189], [8.397, 6.223, 23.883], [6.658, 3.824, 21.876], [4.902, 0.969, 23.878], [4.97, 7.788, 19.935], [4.901, 2.41, 22.352], [6.658, 9.073, 21.87], [1.373, 1.583, 17.978], [1.4, 7.66, 22.35], [1.399, 6.221, 23.883], [8.401, 7.662, 22.351], [4.425, 9.064, 16.272], [5.021, 2.656, 20.235], [3.113, 8.902, 14.868], [10.013, 2.858, 18.056], [6.464, 0.556, 18.611], [10.151, 10.322, 23.456], [3.175, 9.029, 19.763], [6.998, 2.991, 18.026], [3.36, 8.246, 17.872], [3.152, 6.546, 22.069], [6.653, 10.325, 23.455], [10.153, 9.074, 21.869], [10.366, 0.449, 18.789], [6.73, 4.161, 19.586], [8.339, 7.893, 20.143], [1.4, 2.412, 22.36], [8.403, 2.414, 22.357], [3.15, 10.321, 23.455], [8.406, 3.78, 23.834], [2.621, 0.278, 19.035], [10.073, 8.096, 18.133], [3.15, 5.074, 23.46], [6.654, 1.296, 22.065], [6.218, 9.878, 15.557], [4.902, 6.222, 23.886], [8.404, 9.028, 23.826], [4.775, 6.544, 18.194], [3.15, 9.073, 21.868], [9.57, 5.802, 16.801], [1.819, 0.198, 14.344], [8.246, 0.56, 16.691], [7.998, 7.715, 11.531], [10.478, 3.997, 11.938], [1.08, 7.607, 16.313], [10.327, 10.402, 11.691], [10.032, 3.888, 16.117], [1.329, 5.169, 19.631], [1.36, 0.581, 16.332], [6.831, 5.097, 13.779], [4.809, 10.244, 20.212], [8.352, 10.436, 20.076], [2.526, 5.347, 15.13], [4.098, 8.191, 12.732], [3.902, 1.11, 13.915], [8.671, 1.905, 12.066], [5.552, 1.738, 15.561], [0.248, 8.846, 14.184]]}, "structure_after_r2SCAN": {"cell_angstrom": [10.5, 10.5, 29.0], "elements": "O Si Si Si O O O Si O O O O O O O Si O O Si Si O O Si O O Si O O Si O Si O Si O Si O O O Si O O O O O Si Si O O O Si O O O O Si O O Si O O O O O Si O Si O Si Si Si O O O O O Hf O Hf O O Hf Hf Hf Hf Hf O O O Hf O O O O Hf O Hf O O O O O O O O O O O O O Hf O Hf Hf O Hf Hf O O O O Hf Hf O O O Hf O O Hf O Hf Hf Hf O O O Hf O O O O Hf O O Y O Y O Sr Sr Y O O Sr O O O Sr O O Y O", "tags": "111010100110101011000100100011101000011111101111011010101000010100111010111121111111212121222221221212221222122122211111211122211122221122122121111111111111111111", "positions_angstrom": [[6.884, 5.749, 11.268], [5.881, 9.782, 10.073], [3.094, 4.027, 16.225], [6.634, 8.382, 7.372], [8.444, 9.356, 12.768], [3.826, 2.789, 8.687], [8.698, 8.532, 15.406], [9.465, 2.589, 8.14], [0.504, 2.255, 7.676], [0.455, 1.701, 13.254], [1.878, 8.412, 9.552], [0.215, 10.23, 7.633], [4.221, 9.916, 9.782], [9.564, 5.928, 5.952], [5.98, 8.737, 11.278], [0.152, 10.073, 5.998], [6.888, 3.207, 10.635], [4.618, 4.559, 10.536], [8.408, 1.641, 5.703], [4.251, 2.934, 7.147], [5.741, 6.997, 7.374], [5.873, 2.728, 13.42], [5.97, 5.375, 7.295], [7.142, 5.053, 6.231], [3.248, 3.42, 13.174], [5.689, 0.572, 5.965], [8.088, 7.968, 6.829], [10.138, 7.206, 8.263], [7.801, 1.918, 10.662], [9.095, 3.531, 14.07], [6.23, 4.645, 10.33], [8.391, 1.663, 7.338], [3.671, 3.265, 10.243], [6.766, 9.087, 8.814], [2.854, 0.858, 6.011], [1.548, 0.157, 5.339], [4.211, 0.313, 5.295], [1.549, 0.548, 9.803], [0.468, 7.501, 9.649], [1.738, 3.078, 16.258], [2.071, 5.596, 12.454], [8.427, 2.605, 19.965], [2.143, 3.761, 10.453], [4.683, 4.481, 6.848], [9.833, 2.788, 12.839], [2.608, 9.775, 10.219], [4.54, 5.788, 13.397], [9.115, 2.102, 9.644], [3.076, 2.492, 6.086], [7.63, 9.473, 16.191], [0.789, 6.017, 10.256], [6.43, 4.784, 8.73], [9.888, 8.263, 10.552], [9.149, 4.119, 7.743], [3.179, 4.985, 13.541], [2.651, 0.53, 7.621], [2.39, 9.715, 11.802], [9.586, 7.378, 6.729], [9.504, 0.503, 5.304], [8.792, 3.213, 5.304], [6.974, 1.133, 5.114], [4.162, 2.082, 11.258], [6.045, 9.573, 6.459], [4.403, 2.29, 12.906], [5.433, 1.809, 7.002], [8.686, 4.574, 6.249], [6.844, 0.618, 10.364], [9.204, 8.414, 13.855], [1.222, 4.827, 11.276], [1.196, 0.878, 8.255], [8.727, 6.923, 13.333], [10.424, 8.464, 5.832], [8.696, 5.096, 19.326], [3.267, 5.093, 17.472], [1.386, 2.508, 19.957], [8.544, 6.662, 18.035], [10.192, 1.179, 21.816], [3.049, 3.981, 19.496], [4.44, 0.417, 16.698], [3.222, 2.56, 18.113], [4.6, 1.098, 18.657], [10.296, 3.847, 19.567], [10.092, 9.127, 19.524], [6.705, 9.262, 19.533], [6.692, 4.958, 23.205], [1.417, 8.156, 19.982], [4.943, 8.91, 23.569], [4.851, 4.966, 19.488], [4.943, 7.542, 22.099], [4.481, 3.374, 15.779], [3.187, 3.707, 21.619], [6.691, 6.426, 21.81], [10.195, 3.707, 21.622], [10.191, 4.956, 23.208], [3.19, 1.178, 21.814], [8.41, 1.296, 18.356], [4.939, 3.661, 23.569], [1.444, 8.906, 23.571], [5.28, 7.119, 16.132], [10.191, 6.426, 21.814], [7.302, 8.559, 17.558], [1.444, 3.66, 23.581], [1.441, 0.849, 23.631], [8.441, 0.853, 23.63], [6.703, 5.718, 17.954], [8.438, 6.104, 23.628], [6.699, 3.705, 21.622], [4.943, 0.851, 23.623], [5.01, 7.659, 19.68], [4.942, 2.292, 22.098], [6.699, 8.955, 21.616], [1.434, 1.404, 17.71], [1.441, 7.541, 22.096], [1.44, 6.103, 23.628], [8.442, 7.543, 22.097], [4.488, 8.932, 16.017], [5.093, 2.533, 19.982], [3.162, 8.779, 14.622], [10.056, 2.762, 17.756], [6.516, 0.439, 18.383], [10.192, 10.203, 23.202], [3.218, 8.905, 19.515], [6.968, 2.853, 17.722], [3.406, 8.129, 17.614], [3.193, 6.427, 21.814], [6.694, 10.207, 23.201], [10.194, 8.956, 21.615], [10.379, 0.356, 18.529], [6.745, 4.021, 19.32], [8.38, 7.779, 19.905], [1.441, 2.294, 22.105], [8.444, 2.296, 22.103], [3.191, 10.203, 23.2], [8.447, 3.661, 23.58], [2.666, 0.154, 18.804], [10.065, 8.027, 17.917], [3.19, 4.956, 23.206], [6.695, 1.178, 21.811], [6.28, 9.698, 15.293], [4.943, 6.103, 23.631], [8.445, 8.91, 23.572], [4.804, 6.411, 17.959], [3.191, 8.955, 21.614], [9.623, 5.756, 16.586], [1.969, 0.167, 14.149], [8.199, 0.483, 16.412], [7.95, 7.678, 11.419], [10.457, 3.974, 11.851], [1.072, 7.8, 16.123], [10.309, 10.359, 11.691], [10.244, 3.912, 15.885], [1.346, 5.031, 19.366], [1.436, 0.19, 16.183], [6.843, 5.072, 13.854], [4.849, 10.111, 19.97], [8.392, 10.322, 19.821], [2.492, 5.111, 15.029], [3.976, 7.918, 12.501], [4.031, 0.993, 13.798], [8.677, 1.867, 12.034], [5.804, 1.627, 15.489], [0.278, 8.858, 13.873]]}, "run_times": ["melt and quench of 2 cells with the learned potential PET-MAD, 64 runs (162 atoms): 1,998 to 7,492 s each on 4 vCPUs (AMD EPYC, Intel Xeon).", "r²SCAN relaxation, 128 runs (162 atoms): 122 to 1,138 s each on 16 vCPUs (AMD EPYC, Intel Xeon).", "HSE06 single point, 4 runs (162 atoms): 464 to 1,174 s each on 16 vCPUs (AMD EPYC, Intel Xeon)."]}